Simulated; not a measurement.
{"material": "amorphous Ge₃₇S₅₀Se₁₃", "family": "selector and phase-change alloys", "design": {"base": "S", "second": "Ge", "second_percent": 37, "third": "Se", "third_percent": 13, "fourth": null, "fourth_percent": 0}, "nominal_atomic_percent": {"Ge": 37.0, "S": 50.0, "Se": 13.0}, "method": "One cell of this glass, which learned potentials quenched from the melt and DFT then relaxed. One cell's values scatter about the glass's. The melts were cooled under a load, which was chosen to bring six trial glasses near their measured densities. So fast a quench leaves more disorder than a real glass has, and the composition may really crystallise or unmix. VASP then calculated the cells in r²SCAN+rVV10 at one k-point, without spin. A cell counts as relaxed if no force is over 0.15 eV/Å. A learned potential proposes how the ions follow a strain or a field, and directions in which it slides are pinned. That can leave one cell's modulus a fifth too high. The moduli are Voigt's averages, an upper bound. Neighbours are counted within 0.4 Å of the sum of their covalent radii but not across four-membered rings, and their means are over the atoms. The mean bond length averages each kind of bond's median. The formation energy is from the elements' crystals and molecules, whose runs had their own cutoff and k-meshes, with no correction. The electrons' responses are plain r²SCAN's. The spectrum is of independent electrons on a finer mesh, with the empty bands raised by HSE06's shift. Tauc's line is fitted where α is 100,000 to 400,000 per cm. The index is at 1550 nm, from that spectrum alone. The index leaves out the defects' absorption, below the Tauc gap or under 0.25 eV in r²SCAN. A nearly gapless cell's index can be a fifth from the others'.", "check_against_measurements": {"summary": "Against measurements on chalcogenide films and glasses, this method's mean error, and its root-mean-square error in a change, were: density 3% low and 4% (32 cases, and 1 with no value); Young's modulus 14% low and 20% (32 cases); index 7% high and 11% (18 cases); dielectric constant κ 4% high and 24% (8 cases, and 2 with no value); Tauc gap 22% low and 29% (27 cases). Over amorphous materials of all sorts, they were 1% high and 2% for 50 bond lengths, and 1% high and 13% for 53 coordination numbers. Between like materials the Tauc gap did no better than predicting no change. There were too few cases to judge dielectric constant κ. No formation energy or thermal conductivity was compared.", "properties": {"density": {"bar": "met", "least_change_taken_as_resolved": "10%"}, "Young's modulus": {"bar": "missed, with an error in a change of 20%, against a bar of 13% and 44% for predicting no change", "least_change_taken_as_resolved": "22%"}, "refractive index": {"bar": "missed, with an error in a change of 11%, against a bar of 3.5% and 22% for predicting no change", "least_change_taken_as_resolved": "13%"}, "mean bond length": {"bar": "missed, with an error in a change of 2.7% among films, against a bar of 2% and 22% for predicting no change", "least_change_taken_as_resolved": "4%"}, "mean coordination number": {"bar": "missed, with an error in a change of 13% (15% among films), against a bar of 10% and 69% for predicting no change", "least_change_taken_as_resolved": "17%"}}, "failed": {"Tauc gap, between like materials": "an error in a change of 29%, against a bar of 9% and 24% for predicting no change"}}, "atoms_in_the_cell": {"Ge": 37, "S": 50, "Se": 13}, "density_g_per_cm3": 3.33, "youngs_modulus_gpa": 22.679, "mean_coordination": 2.74, "mean_bond_length_angstrom": 2.277, "formation_energy_ev_per_atom": -0.262, "static_dielectric_constant": 8.222, "refractive_index": 2.34, "tauc_gap_ev": 1.894, "bulk_modulus_gpa": 15.325, "shear_modulus_gpa": 9.047, "electronic_dielectric_constant": 5.515, "hse06_gap_between_levels_at_gamma_ev": 1.307, "failures": [], "structure_from_the_learned_potential": {"cubic_cell_side_angstrom": 13.728, "positions_angstrom": {"Ge": [[1.682, 9.518, 3.369], [3.889, 7.621, 7.859], [8.412, 1.272, 9.523], [12.4, 5.001, 13.247], [9.967, 6.596, 1.557], [5.584, 10.077, 7.476], [12.943, 0.929, 9.769], [1.469, 3.164, 8.173], [3.708, 4.395, 8.277], [8.225, 4.612, 8.489], [12.512, 10.912, 9.933], [10.844, 11.64, 4.101], [9.765, 6.117, 5.664], [3.369, 7.845, 0.839], [11.646, 2.551, 8.194], [0.996, 8.19, 5.828], [3.597, 11.08, 12.798], [10.72, 13.358, 11.866], [8.883, 4.581, 2.518], [7.562, 13.722, 12.706], [7.823, 8.126, 9.534], [13.463, 0.647, 3.917], [1.156, 3.828, 12.052], [12.732, 8.378, 12.048], [5.165, 1.44, 7.763], [11.341, 3.289, 4.486], [6.297, 10.831, 10.763], [5.473, 12.45, 1.642], [9.617, 6.321, 11.908], [7.35, 10.983, 4.243], [5.95, 2.535, 2.023], [3.678, 4.905, 0.495], [4.891, 2.6, 5.64], [1.969, 12.626, 1.705], [2.055, 1.189, 6.719], [9.505, 8.559, 3.084], [11.627, 9.392, 6.705]], "S": [[12.181, 6.558, 1.102], [3.793, 12.83, 3.008], [6.975, 1.516, 11.202], [4.844, 2.856, 9.451], [1.222, 2.18, 10.271], [3.759, 6.23, 9.574], [2.843, 2.22, 4.898], [0.193, 9.28, 10.233], [6.114, 7.881, 7.275], [2.598, 6.724, 6.254], [0.593, 10.933, 2.057], [5.76, 0.626, 0.355], [2.366, 12.863, 13.273], [7.434, 12.515, 2.617], [0.091, 12.644, 9.269], [1.973, 10.168, 5.488], [7.344, 0.903, 7.612], [13.088, 7.864, 7.303], [10.776, 10.362, 8.51], [9.539, 0.378, 13.622], [7.817, 5.842, 10.583], [10.073, 2.727, 2.738], [10.017, 5.968, 7.827], [10.356, 4.343, 12.7], [7.877, 11.607, 12.161], [11.442, 13.616, 3.271], [13.452, 2.878, 4.117], [3.876, 3.286, 2.053], [3.572, 9.747, 8.427], [3.709, 8.896, 2.769], [7.31, 8.935, 3.343], [4.394, 11.945, 10.903], [6.233, 8.668, 11.135], [11.561, 5.511, 4.544], [13.654, 5.627, 11.454], [3.566, 13.596, 7.771], [12.319, 1.151, 11.884], [0.923, 0.79, 2.043], [7.088, 11.166, 8.7], [5.334, 10.652, 0.401], [8.792, 7.516, 13.619], [9.073, 11.707, 5.481], [3.356, 3.879, 12.243], [7.355, 3.891, 0.977], [9.827, 8.413, 5.487], [9.817, 3.092, 9.628], [0.014, 3.331, 0.175], [12.527, 10.823, 5.287], [11.001, 7.506, 10.678], [1.927, 6.126, 1.086]], "Se": [[7.821, 5.36, 4.545], [11.607, 11.17, 12.138], [5.355, 11.293, 5.463], [10.356, 2.061, 6.256], [10.587, 10.399, 2.112], [0.365, 13.428, 5.988], [6.601, 1.816, 4.164], [2.458, 9.016, 12.696], [5.106, 4.831, 6.344], [5.328, 6.571, 0.392], [0.212, 7.702, 3.671], [13.153, 4.367, 7.838], [9.914, 13.218, 9.608]]}}, "structure_relaxed_by_dft": {"cubic_cell_side_angstrom": 13.841, "positions_angstrom": {"Ge": [[1.705, 9.575, 3.237], [3.843, 7.624, 7.788], [8.49, 1.254, 9.579], [12.455, 5.24, 13.334], [9.931, 6.588, 1.648], [5.564, 10.079, 7.42], [13.203, 0.906, 9.787], [1.501, 3.048, 8.161], [3.658, 4.366, 8.451], [8.393, 4.585, 8.544], [12.523, 10.969, 9.991], [10.971, 11.74, 4.13], [9.912, 6.136, 5.775], [3.354, 7.929, 0.54], [11.803, 2.444, 8.277], [1.018, 8.237, 5.741], [3.706, 11.159, 12.822], [10.828, 13.548, 11.809], [8.818, 4.583, 2.606], [7.599, 13.662, 12.668], [8.052, 7.987, 9.643], [13.639, 0.644, 3.847], [1.806, 4.574, 12.674], [12.497, 8.424, 12.143], [5.17, 1.488, 7.946], [11.464, 3.293, 4.549], [6.401, 10.766, 10.753], [5.597, 12.493, 1.458], [9.447, 6.339, 12.093], [7.412, 11.131, 4.253], [5.579, 2.69, 2.391], [3.898, 5.015, 1.137], [5.054, 2.608, 5.793], [2.059, 12.761, 1.618], [2.183, 1.223, 6.586], [9.549, 8.589, 3.187], [11.738, 9.48, 6.736]], "S": [[12.119, 6.684, 1.213], [3.908, 12.817, 2.871], [7.05, 1.446, 11.225], [4.808, 2.857, 9.686], [1.326, 1.936, 10.11], [3.667, 6.303, 9.594], [3.109, 2.145, 4.796], [13.805, 9.253, 10.328], [5.957, 7.904, 7.016], [2.517, 6.674, 6.232], [0.625, 11.099, 2.027], [5.865, 0.397, 0.099], [2.477, 12.961, 13.291], [7.475, 12.639, 2.617], [13.806, 12.646, 9.198], [2.098, 10.157, 5.368], [7.354, 0.933, 7.706], [13.285, 8.02, 7.312], [10.791, 10.362, 8.542], [9.587, 0.349, 13.547], [7.757, 5.719, 10.674], [10.123, 2.785, 2.852], [10.177, 5.981, 7.943], [10.404, 4.461, 12.83], [8.001, 11.566, 12.099], [11.637, 13.661, 3.189], [13.583, 2.87, 4.121], [4.551, 4.717, 3.188], [3.54, 9.757, 8.38], [3.677, 8.85, 2.569], [7.37, 9.038, 3.467], [4.5, 11.915, 10.879], [6.378, 8.623, 11.195], [11.723, 5.523, 4.668], [13.406, 6.342, 11.667], [3.593, 13.73, 7.803], [12.445, 1.215, 11.85], [1.019, 0.842, 1.985], [7.093, 11.148, 8.653], [5.417, 10.608, 0.306], [8.708, 7.533, 0.014], [9.175, 11.825, 5.475], [3.476, 3.225, 13.795], [7.355, 3.836, 1.185], [9.924, 8.465, 5.577], [9.955, 3.042, 9.706], [13.825, 3.626, 0.035], [12.641, 10.974, 5.38], [10.419, 7.784, 10.755], [1.917, 6.207, 0.887]], "Se": [[7.936, 5.447, 4.721], [11.637, 11.371, 12.164], [5.45, 11.506, 5.511], [10.507, 2.015, 6.32], [10.711, 10.397, 2.213], [0.52, 13.51, 5.879], [6.854, 2.061, 4.48], [2.381, 9.206, 12.65], [5.081, 4.837, 6.597], [5.269, 6.677, 0.072], [0.158, 7.809, 3.599], [13.288, 4.271, 7.899], [9.936, 13.284, 9.602]]}}, "run_times": ["melt and quench on a learned NEP in LAMMPS, and an anneal on PET-MAD-S 1.6, 6 runs (100 atoms): 1,363 to 1,532 s each on 4 vCPUs (AMD EPYC).", "r²SCAN+rVV10 relaxation in VASP, 6 runs (100 atoms): 453 to 2,071 s each on 16 vCPUs (AMD EPYC).", "r²SCAN response to a field in VASP, 4 runs (100 atoms): 1,258 to 2,310 s each on 16 vCPUs (AMD EPYC, Intel Xeon).", "r²SCAN+rVV10 force constants in VASP, 4 runs (100 atoms): 515 to 964 s each on 16 vCPUs (AMD EPYC).", "r²SCAN+rVV10 elastic constants in VASP, 6 runs (100 atoms): 658 to 1,101 s each on 16 vCPUs (AMD EPYC, Intel Xeon).", "HSE06 levels in VASP, 4 runs (100 atoms): 191 to 275 s each on 16 vCPUs (AMD EPYC).", "r²SCAN optical spectrum in VASP, 4 runs (100 atoms): 461 to 947 s each on 16 vCPUs (AMD EPYC)."]}